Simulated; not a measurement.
{"formula": "KCuPO4", "space_group": "P2_1", "property": "band gap", "method": {"name": "HSE06, without phonons or spin–orbit coupling", "program": "dft", "known_error": "In our tests on nine magnetic oxides of copper, HSE06's gap was always wider than the measured one, by 1.4 eV on average."}, "notes": ["Whether the gap is direct is judged in the zone of the magnetic cell, which is twice as large as the crystal's primitive cell and folds its bands.", "Excitations within a partly filled d shell can absorb light far below this gap.", "The remaining notes are on the crystal's structure and ground state.", "A real form can lie above another if it is made at high pressure or temperature. DFT can also misrank two forms, as r²SCAN puts rutile above anatase, and hcp Co above bcc.", "r²SCAN can choose the wrong magnetic order, or give one to a crystal that really has none."], "caution": "The crystal's structure or ground state is in some doubt; see the notes after the results.", "values": {"band_gap_eV": 3.84, "gap_type": "indirect", "least_direct_gap_eV": 3.88, "sizes_of_the_largest_moments_within_atomic_spheres_μB": {"Cu": 0.77}}, "structure": {"cell": {"a": 4.959, "b": 9.649, "c": 8.249, "beta": 93.07}, "sites": [["K", "2a", 0.2199, 0, 0.2678], ["K", "2a", 0.2364, 0.15, 0.7581], ["Cu", "2a", 0.236, 0.7805, 0.9184], ["Cu", "2a", 0.3538, 0.3813, 0.4061], ["P", "2a", 0.2636, 0.6907, 0.5629], ["P", "2a", 0.2492, 0.4629, 0.0439], ["O", "2a", 0.0341, 0.2242, 0.4385], ["O", "2a", 0.0879, 0.3375, 0.9738], ["O", "2a", 0.1464, 0.5915, 0.9509], ["O", "2a", 0.1992, 0.484, 0.2256], ["O", "2a", 0.3092, 0.5336, 0.5584], ["O", "2a", 0.4128, 0.7726, 0.433], ["O", "2a", 0.4454, 0.9431, 0.9792], ["O", "2a", 0.425, 0.7482, 0.7221]], "relaxed_in": "r²SCAN", "starting_structure": "a calculated one from the Open Quantum Materials Database"}, "ground_state": {"method": "r²SCAN", "program": "dft", "energy_above_hull_meV_per_atom": 13, "band_gap_eV": 1.45, "magnetic_order": "antiferromagnetic"}, "notes_on_the_results": {"notes": ["The remaining notes are on the crystal's structure and ground state.", "The crystal lies 13 meV per atom above another structure of this formula, a measured one (COD 8104472) in space group Pbca."]}, "run_times": {"this_property": ["HSE06 single point with band energies (56 atoms, 8 k-points, bands at 7 k-points, spin-polarised): 2.3 min on 32 vCPUs (AMD EPYC)."]}}